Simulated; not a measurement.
{"formula": "SnB2O3F2", "space_group": "P31m", "property": "lattice thermal conductivity", "of": {"temperature_K": 300}, "method": {"name": "the phonons' Boltzmann equation with three-phonon, four-phonon and isotope scattering, and wave-like tunnelling between branches, on forces from r²SCAN+rVV10", "program": "The DFT code, phono3py 4.13 and FourPhonon 1.3, with our own scripts for the force constants", "known_error": "In our test of r²SCAN+rVV10 near 300 K on 14 crystals of layers or chains, and none of molecules, it was typically a factor of 1.4 from the measured value, and mostly too high."}, "notes": ["The crystal is taken as perfectly ordered, and any mixing of its elements on one kind of site, as in a solid solution, would usually lower the conductivity, and greatly if their masses differ widely.", "The conductivity is a mean over directions, for the perfect lattice as it is at 0 K, whether or not that survives to this temperature.", "The force constants were fitted to the forces in 170 randomly displaced supercells, with Born charges found by perturbation theory with r²SCAN.", "Across weak bonds the value is the least sure: in three layered crystals, other random supercells moved it by 11 to 24%, and the ratio of the best direction to the worst by up to 37%.", "The strongest bonds set the cubic forces' share, which says little of a loosely held atom.", "The carriers' medians are weighted by the heat that each mode carries, and that of the free path needn't be the product of the other two. These medians follow whichever modes still carry the heat, so more scattering can raise them.", "The carriers' speed along a direction is only its part that way, and the figures that name no direction are of the mean.", "Branches are counted from the lowest at each wavevector.", "The phonons' mesh has 1,331 wavevectors, and a listed mode's share of the heat is that of all its equivalent wavevectors together. The modes nearest Γ also stand for the longer waves that the mesh misses, so their shares, and those of the lowest frequencies, depend on the mesh.", "Tunnelling between branches is in the conductivity, and is left out of the shares of the heat and of the medians.", "The grains' walls are taken to scatter every phonon. The values by axis within one grain have the bulk crystal's tunnelling.", "Wavevectors q are in the reciprocal axes of the conventional cell.", "The values leave out spin–orbit coupling.", "The remaining notes are on the crystal's structure and ground state.", "The gap in r²SCAN+rVV10 is typically 20 to 30% too narrow, by our tests."], "structure": {"cell": {"a": 4.497, "c": 4.67}, "sites": [["Sn", "1a", 0, 0, 0], ["B", "2b", "1/3", "2/3", 0.4104], ["O", "3c", 0.3924, 0, 0.3059], ["F", "2b", "1/3", "2/3", 0.7148]], "relaxed_in": "r²SCAN+rVV10", "starting_structure": "a calculated one from the Open Quantum Materials Database"}, "values": {"conductivity_W_per_m_K": 11, "conductivity_by_axis_W_per_m_K": {"a": 14, "b": 14, "c": 4.5}, "isotopically_pure_conductivity_W_per_m_K": 11, "conductivity_in_100_nm_grains_W_per_m_K": 6.3, "conductivity_by_axis_within_one_100_nm_grain_W_per_m_K": {"a": 8.5, "b": 8.5, "c": 2.0}, "frequency_below_which_heat_is_carried_in_100_nm_grains_cm-1": {"50%": 123, "90%": 609}, "percent_of_heat_by_the_lowest_three_branches_in_100_nm_grains": 50, "lattice_thermal_diffusivity_mm2_per_s": 4.4, "isochoric_heat_capacity_MJ_per_m3_K": 2.45, "heat_carriers": {"median_free_path_nm": 55, "median_speed_km_per_s": 3.0, "median_lifetime_ps": 15, "percent_of_heat_capacity_that_carries_half_the_heat": 0.78}, "heat_carriers_along_the_best_direction": {"median_speed_km_per_s": 2.5, "median_lifetime_ps": 10, "percent_of_heat_capacity_that_carries_half_the_heat": 0.68}, "heat_carriers_along_the_worst_direction": {"median_speed_km_per_s": 2.8, "median_lifetime_ps": 32, "percent_of_heat_capacity_that_carries_half_the_heat": 0.13}, "frequency_below_which_heat_is_carried_cm-1": {"50%": 60, "90%": 530}, "percent_of_heat_by_frequency_cm-1": {"0 to 100": 66, "100 to 200": 11, "200 to 300": 6, "300 to 400": 3, "400 to 500": 2, "500 to 600": 6, "600 to 700": 4, "over 700": 2}, "percent_of_heat_by_branch": {"1": 18, "2": 21, "3": 30, "4": 3, "5": 3, "6": 1, "7 to 24": 22}, "modes_that_carry_the_most_heat": [{"branch": 3, "at": "q = (1/11, 0, 0)", "equivalent_wavevectors": 6, "frequency_cm-1": 56, "speed_km_per_s": 6.6, "lifetime_ps": 65, "percent_of_heat": 11.8}, {"branch": 3, "at": "q = (1/11, 0, 1/11)", "equivalent_wavevectors": 12, "frequency_cm-1": 61, "speed_km_per_s": 6.1, "lifetime_ps": 26, "percent_of_heat": 6.3}, {"branch": 2, "at": "q = (1/11, 0, 0)", "equivalent_wavevectors": 6, "frequency_cm-1": 34, "speed_km_per_s": 4.0, "lifetime_ps": 92, "percent_of_heat": 6.0}, {"branch": 2, "at": "q = (1/11, 0, 1/11)", "equivalent_wavevectors": 12, "frequency_cm-1": 38, "speed_km_per_s": 3.6, "lifetime_ps": 56, "percent_of_heat": 5.0}, {"branch": 3, "at": "q = (0, 0, 1/11)", "equivalent_wavevectors": 2, "frequency_cm-1": 29, "speed_km_per_s": 4.4, "lifetime_ps": 150, "percent_of_heat": 3.5}, {"branch": 1, "at": "q = (1/11, 0, 0)", "equivalent_wavevectors": 6, "frequency_cm-1": 24, "speed_km_per_s": 3.0, "lifetime_ps": 91, "percent_of_heat": 3.5}, {"branch": 1, "at": "q = (1/11, 0, 1/11)", "equivalent_wavevectors": 12, "frequency_cm-1": 26, "speed_km_per_s": 2.8, "lifetime_ps": 32, "percent_of_heat": 1.7}, {"branch": 3, "at": "q = (1/11, 0, 2/11)", "equivalent_wavevectors": 12, "frequency_cm-1": 73, "speed_km_per_s": 4.7, "lifetime_ps": 13, "percent_of_heat": 1.6}], "heat_capacity_weighted_anharmonic_linewidth_percent_of_frequency": 1.1, "cubic_forces_at_classical_thermal_displacements_percent_of_harmonic": 12, "four_phonon_percent_of_heat_carrying_phonons_scattering": 6, "tunnelling_percent_of_conductivity": 2}, "ground_state": {"method": "r²SCAN+rVV10", "program": "dft", "energy_above_hull_meV_per_atom": 0, "magnetic_order": "none"}, "notes_on_the_results": {"notes": ["The conductivity would be 6% higher without four-phonon scattering, and unchanged in the relaxation-time approximation.", "Our own correction for the longest sound waves, which phono3py's mesh samples poorly, gives 16% of the conductivity.", "Tunnelling isn't calculated again for the mean values without four-phonon scattering, with one isotope of each element and in grains, but is held at 0.20 W/(m K).", "By the fitted force constants, the lowest optical mode at Γ is 126 cm⁻¹, moving the atoms mostly perpendicular to c, with 46% of its kinetic energy on Sn, 27% on O and 18% on F; and the lowest mode of the waves that double the cell, at A, is 64 cm⁻¹, moving the atoms mostly perpendicular to c, with 74% of its kinetic energy on Sn and 13% on O.", "A separate calculation of its harmonic spectrum, by frozen waves, found no imaginary mode at its own wavevectors."]}, "run_times": {"this_property": ["Drawing of randomly displaced supercells: 1 s on 4 vCPUs (AMD EPYC).", "r²SCAN+rVV10 single point, 146 runs: from 5 s (24 atoms, 9 k-points) to 16 s (40 atoms, 9 k-points) on 4 vCPUs (AMD EPYC), summing to 23 min.", "r²SCAN+rVV10 single point, 28 runs (40 atoms): from 4 s to 9 s (both of those: 12 k-points) on 16 vCPUs (AMD EPYC), summing to 3.0 min.", "r²SCAN DFPT permittivity and Born charges with their ground state (8 atoms, 5×5×5 k-mesh, further k-points of its own for the field's response): 7 s on 4 vCPUs (AMD EPYC).", "phono3py and FourPhonon, phonon Boltzmann transport with three-phonon scattering and randomly sampled four-phonon processes, after a fit of force constants to given forces (8 atoms, 1,331 three-phonon q-points): 4.9 min on 16 vCPUs (AMD EPYC).", "Together these used 3.7 vCPU-hours."]}}